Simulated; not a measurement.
{"series": "The size of Ag on a site of Co in metals", "what_changes": "the host", "about": "These values are gathered from the members' own records, and the series may have further members that aren't given here. A pair of members is compared in the methods that have both. The methods disagree on it if two put it in opposite orders, each by more than any stated margin, and it's otherwise too close to tell if one is within that margin. Signs are counted likewise. A percentage is null where the mean size is within the margin. Agreement between methods doesn't show that they're right.", "quantities": [{"quantity": "the relaxation volume, in Å³", "methods_and_checks": ["Plane-wave PAW DFT, from supercells' stresses, with each method on its own lattice. On about 4×4×4 k-points the main method (PBEsol, or RPBE in Fe, Co and Ni) missed 63 measured volumes of solutes and vacancies in elemental metals by just over 25% of their mean size on average, with every clear sign right, which narrowly fails a mark that was set beforehand. It was worst in iron and for both vacancies that were checked, whose contractions came out about twice the measured ones. No compound was checked. The series' departures from straight lines depend on the k-mesh, and are unsure."], "members": [{"member": "B20 CoSi", "PBEsol": 8.5, "r²SCAN": 8.9, "RPBE": 9.3}, {"member": "fluorite-type CoSi2", "PBEsol": 11.4, "r²SCAN": 11.7, "RPBE": 12.5}], "agreement": {"margin": 0.7, "all methods": {"on_each_member's_sign": {"agree": 2, "disagree": 0}, "on_each_pair's_order": {"agree": 1, "disagree": 0}}, "r²SCAN against PBEsol": {"on_each_member's_sign": {"agree": 2, "disagree": 0}, "on_each_pair's_order": {"agree": 1, "disagree": 0}, "mean_difference": 0.35, "mean_absolute_difference_as_percent_of_the_mean_size": 3.5, "mean_absolute_difference_in_changes_between_members_as_percent_of_their_mean_size": 3.4}, "RPBE against PBEsol": {"on_each_member's_sign": {"agree": 2, "disagree": 0}, "on_each_pair's_order": {"agree": 1, "disagree": 0}, "mean_difference": 0.95, "mean_absolute_difference_as_percent_of_the_mean_size": 9.5, "mean_absolute_difference_in_changes_between_members_as_percent_of_their_mean_size": 10.3}}}]}